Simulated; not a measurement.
{"formula": "AgCuIn2Se4", "space_group": "I-42m", "property": "surface energy and work function", "of": {"face": "(0 0 1)", "terminations": ["half a plane of AgCu, with 2 Se at 1.38 Å beneath it as cut", "half a plane of AgCu, with 2 Se at 1.38 Å beneath it as cut"]}, "method": {"name": "r²SCAN+rVV10 on a slab", "program": "dft", "known_error": "In our r²SCAN tests, work functions were 0.2 eV too low on average and up to 0.7 (37 faces of 16 crystals), and five elements' mean surface energies within 21% of measurement; compounds' are untested."}, "notes": ["The surface stress is rough: in our test on one face of a metal, it went from 0.8 to 1.9 N/m with the mesh and the thickness.", "The cut leaves half of one plane on each side, and a face that ends in a whole plane can have very different values.", "The cut breaks 5.7 Ag–Se (2.62 Å) and 5.7 Cu–Se (2.40 Å) bonds per nm², for the two new faces together.", "The slab's two sides end in the same planes, but their atoms may lie differently, so its energy and stress are their means, and any pair of numbers has one for each.", "The slab is bare and stoichiometric. A learned potential (PET-OMat) chose its cut and starting positions, from which r²SCAN+rVV10 relaxed it, with its middle held. A reconstruction may have been missed, and no other thickness was tried.", "The remaining notes are on the crystal's structure and ground state.", "r²SCAN+rVV10 puts Cu's and Ag's filled d levels too high, so such a compound's gap is typically 0.6 to 1.1 eV too narrow, and can close."], "caution": "Some of these results are doubtful; see the notes after them.", "values": {"mean_surface_energy_J_per_m2": 0.53, "work_function_eV": null, "mean_tensile_surface_stress_averaged_over_directions_N_per_m": 0.2, "outer_atoms_move_out_from_slab_middle_A": [{"Ag": -0.91, "Cu": -1.12}, {"Ag": -0.92, "Cu": -1.12}]}, "structure": {"cell": {"a": 5.921, "c": 11.774}, "sites": [["Ag", "2a", 0, 0, 0], ["Cu", "2b", 0, 0, 0.5], ["In", "4d", 0, 0.5, 0.25], ["Se", "8i", 0.2338, 0.2338, 0.3825]], "relaxed_in": "r²SCAN+rVV10", "starting_structure": "a calculated one from the Alexandria database", "slab": {"atoms": 48, "thickness_A": 17.7, "surface_cell": {"a": 5.92, "b": 11.84, "gamma": 90.0}}}, "ground_state": {"method": "r²SCAN+rVV10", "program": "dft", "energy_above_hull_meV_per_atom": 6, "magnetic_order": "none"}, "notes_on_the_results": {"notes": ["The crystal has next to no gap, but the slab has one of 0.43 eV, and its Fermi level is taken at the middle of that. So its levels are unreliable, and aren't given as values.", "Relaxing moves Cu atoms by up to 1.1 Å, so the values are of a face that has rearranged, and may no longer end as it was cut."]}, "run_times": {"this_property": ["The learned potential PET-OMat, first guess at the structure, which DFT may not use (8 atoms): 9 s on 4 vCPUs (Intel Xeon).", "The learned potential PET-OMat, screening and relaxations of candidate slabs, 3 runs (at most 112 atoms): from 41 s (1 face) to 5.0 min (13 faces) on 16 vCPUs (AMD EPYC), summing to 6.5 min.", "r²SCAN+rVV10 relaxation in a fixed cell, 5 runs (cell with vacuum): from 1.9 min (40 atoms, 21 k-points, 6 steps) to 3.8 min (48 atoms, 28 k-points, 6 steps) on 16 vCPUs (AMD EPYC), summing to 13 min.", "r²SCAN+rVV10 single point, 9 runs: from 70 s (8 atoms, 1,280 k-points) to 2.8 min (48 atoms, 50 k-points, cell with vacuum) on 16 vCPUs, summing to 16 min.", "r²SCAN+rVV10 single point with band energies, 4 runs (cell with vacuum): from 2.6 min (48 atoms, 50 k-points, bands at 18 k-points) to 6.0 min (48 atoms, 50 k-points, bands at 22 k-points) on 16 vCPUs (AMD EPYC), summing to 15 min.", "Together these used 13 vCPU-hours.", "These runs were for 5 cuts of its faces together."]}}